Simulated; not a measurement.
{"formula": "Mg2Cu3Ge", "space_group": "P6_3/mmc", "property": "relaxed structure and formation energy", "method": {"name": "r²SCAN", "program": "dft", "known_error": "On alloys and other crystals with few anions or none in our tests, it missed measured formation enthalpies by 0.05 eV per atom and volumes by 1.5% on average. Its competing phases and elements may have used any of our builds. Put on one zero, their energies agreed within 0.13 meV per atom in nine of ten, but about one magnetic run in fifty ended in another state."}, "notes": ["A learned potential took the relaxation's first steps, and DFT finished it. No distortion of lower symmetry was looked for, except any that an order of spins or orbitals brings, so the crystal may be unstable against one.", "The hull is built from a list of measured and predicted phases of these elements, in the same method. Most of those were relaxed by a learned potential and then loosely by DFT, which in a few left the potential's cell as it was.", "In our tests the cohesive energies of 22 transition metals missed by 0.4 eV per atom on average, and a compound carries its elements' errors in proportion.", "The states at the Fermi level are averaged over about 0.1 eV.", "The formation energy is relative to hcp Mg, fcc Cu and diamond Ge.", "The relaxed crystal is itself among the listed phases, one from the Materials Project."], "values": {"formation_energy_eV_per_atom": -0.211, "energy_above_hull_meV_per_atom": 0, "cohesive_energy_eV_per_atom": 3.38, "band_gap_eV": 0.0, "states_at_fermi_level_per_eV_per_atom": 0.21, "unenhanced_sommerfeld_coefficient_mJ_per_K2_per_mol_of_atoms": 0.48, "density_g_per_cm3": 5.96, "volume_Å3_per_atom": 14.48, "magnetic_order": "none", "dimensions_of_bonding": 3, "is_polar": false, "nearest_neighbours_Å": {"Cu–Cu": 2.45, "Cu–Ge": 2.49, "Mg–Cu": 2.87}, "neighbours": {"Mg": "9 Cu (3 at 2.87 and 6 at 2.92 Å), 3 Ge at 2.94 Å and 4 Mg (1 at 2.99 and 3 at 3.06 Å)", "Cu": "4 Cu (2 at 2.45 and 2 at 2.56 Å), 2 Ge at 2.49 Å and 6 Mg (2 at 2.87 and 4 at 2.92 Å) [icosahedron]", "Ge": "6 Cu at 2.49 Å and 6 Mg at 2.94 Å [icosahedron]"}, "shortest_distances_of_other_pairs_Å": {"Ge–Ge": 4.0}, "lowest_mixture_of_other_formulas": [{"formula": "Mg2Ge", "space_group": "Fm-3m", "share_of_atoms": 0.5, "formation_energy_eV_per_atom": -0.351, "structure_is_from": "the Materials Project"}, {"formula": "Cu", "share_of_atoms": 0.5}], "energy_above_that_mixture_meV_per_atom": -36}, "structure": {"cell": {"a": 5.01, "c": 7.996}, "sites": [["Mg", "4f", "1/3", "2/3", 0.0629], ["Cu", "6h", 0.8294, 0.6588, 0.25], ["Ge", "2a", 0, 0, 0]], "relaxed_in": "r²SCAN", "before_relaxation": {"source": "a calculated one from the Materials Project", "space_group": "P6_3/mmc", "cell": {"a": 5.016, "c": 7.955}, "sites": [["Mg", "4f", "1/3", "2/3", 0.0626], ["Cu", "6h", 0.8292, 0.6584, 0.25], ["Ge", "2a", 0, 0, 0]]}}, "notes_on_the_results": {"notes": ["Learned potentials relaxed some other structures of this formula and put them higher, and DFT didn't calculate them. The nearest is in space group Amm2, and is estimated to lie about 95 meV per atom higher.", "No lower state came from starting with parallel spins."]}, "run_times": {"relaxation_and_ground_state": ["The learned potential PET-MAD, first guess at the structure, which DFT may not use (12 atoms): 16 s on 4 vCPUs (AMD EPYC).", "r²SCAN single point, 5 runs (12 atoms): from 7 s (245 k-points, spin-polarised, light settings) to 30 s (700 k-points) on 4 vCPUs, summing to 80 s.", "r²SCAN relaxation (12 atoms, 320 k-points, 5 steps): 9 s on 16 vCPUs (AMD EPYC).", "r²SCAN single point with band energies (12 atoms, 320 k-points, bands at 129 k-points): 23 s on 4 vCPUs (Intel Xeon 6975P-C).", "Together these used 10 vCPU-minutes."]}}